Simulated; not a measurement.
{"formula": "Ti", "space_group": "P6_3/mmc", "property": "magnetic moments under pressure", "method": {"name": "r²SCAN, from cells of slightly less and more volume with the shape and atoms relaxed, at 0 K", "program": "dft", "known_error": "In our tests of r²SCAN on three strongly magnetic metals, the net moment's fall with pressure was within 12% of the measured one in two of them, but three times too small in YFe₂, and in 29 crystals whose d ln m/d ln V was 1 or more, another meta-GGA found no magnetic order in half, and typically differed by a factor of two in the rest."}, "notes": ["The remaining notes are on the crystal's structure and ground state.", "A crystal with this formula and space group has been made, but this one began from another, predicted structure, and needn't have the same arrangement of atoms."], "caution": "The crystal's structure or ground state is in some doubt; see the notes after the results.", "structure": {"cell": {"a": 2.93, "c": 9.382}, "sites": [["Ti", "2a", 0, 0, 0], ["Ti", "2c", "1/3", "2/3", 0.25]], "relaxed_in": "r²SCAN", "starting_structure": "a calculated one from the Alexandria database"}, "values": {"log_moment_slope_with_log_volume": 26.6, "hydrostatic_bulk_modulus_GPa": 107}, "measured": ["Measured on Ti (phase not stated): bulk modulus 109 GPa (120 K).", "Measured on Ti (α, P63/mmc): bulk modulus 108.4 GPa."], "ground_state": {"method": "r²SCAN", "program": "dft", "energy_above_hull_meV_per_atom": 68, "magnetic_order": "ferrimagnetic", "kind_of_order_is_decided_in_this_method": false}, "notes_on_the_results": {"notes": ["With 2% less and more volume (steps of 0.02 in ln V), and the shape and atoms relaxed, in the same magnetic order, the pressure changes by +2.25 and −2.04 GPa, which is a bulk modulus of 107 GPa. Each 1% of volume changes a by 0.29% and c by 0.41%.", "The integral of the spin density's size, which is 0.20 μB per atom, changes by −55.95% when squeezed and by +50.46% when stretched, so d ln m/d ln V is 26.60. The net moment changes by −0.022 and +0.016 μB per formula unit.", "The remaining notes are on the crystal's structure and ground state.", "The crystal lies 68 meV per atom above another structure of this formula, one from the Materials Project in space group P6/mmm.", "The magnetic order is undecided, since the lowest states are too close to rank with confidence. DFT often gives a metal weak moments that the real one lacks, so this one's may not be real."]}, "run_times": {"this_property": ["r²SCAN relaxation in a fixed cell, 6 runs (4 atoms, 3,703 k-points, spin-polarised, 1 step): 10 to 14 s each on 16 vCPUs (AMD EPYC), summing to 69 s."]}}